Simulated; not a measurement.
{"formula": "Y6TiBi2", "space_group": "P-62m", "property": "orbital make-up of the electronic states", "method": {"name": "r²SCAN+rVV10, with Löwdin's projections of the states", "program": "our DFT code", "known_error": "In our tests on 61 crystals, our DFT code and VASP agreed within 0.05 eV on a centre and 1 point on a share nine times in ten, but another choice of orbitals often changes a share by 10 to 60% of itself, and typically moves a centre by 0.1 eV, or by 0.3 for an early metal's d and 0.7 for a metal's p."}, "notes": ["Our DFT code projects the states on free atoms' orbitals, made orthogonal by Löwdin's method, and our own script averages over energy, so counts and shares are approximate.", "A shell's centre is the mean energy of the middle 80% of its filled states, over all its element's atoms, and its marks are the means around their 10% and 90% points. Its count includes its share of the bonds, so a formally empty shell has one too.", "Energies are from the Fermi level, and states are counted down to −17 eV. A shell may have gaps between its marks, so its centre is a mean and needn't be a level. Weight in a distant band can pull a mark far out, and the centre too.", "Densities of states are of both spins, and are converged to about 5%, except beside narrow peaks and in dips. Those at the Fermi level are averaged over about 0.1 eV, so beside a steep edge they take in its tail.", "The rest of the states lies in shells that aren't named, such as most elements' outer s, or in no orbital, as between the atoms. Most metals' empty p shells aren't projected on, so their neighbours' counts and shares take in part of that weight.", "The d shell of Y is wide enough to take in part of the neighbours' states, so its weight in the filled states and at the Fermi level can be too high.", "These states are calculated without spin–orbit coupling, which would split Bi 6p.", "The remaining notes are on the crystal's structure and ground state.", "r²SCAN+rVV10 can give a metal moments that are too large, or that the real one lacks, and can choose the wrong order."], "structure": {"cell": {"a": 8.411, "c": 4.32}, "sites": [["Y", "3f", 0.4009, 0, 0], ["Y", "3g", 0.751, 0, 0.5], ["Ti", "1a", 0, 0, 0], ["Bi", "2d", "1/3", "2/3", 0.5]], "relaxed_in": "r²SCAN+rVV10", "starting_structure": "a calculated one from the Alexandria database"}, "values": {"filled_shells": {"Y 4d": {"electrons_per_atom": 2.0, "centre_eV": -1.3, "lower_mark_eV": -4.1, "upper_mark_eV": -0.3}, "Ti 3d": {"electrons_per_atom": 2.9, "centre_eV": -0.73, "lower_mark_eV": -1.1, "upper_mark_eV": -0.3}, "Bi 6s": {"electrons_per_atom": 1.6, "centre_eV": -11.24, "lower_mark_eV": -11.5, "upper_mark_eV": -10.3}, "Bi 6p": {"electrons_per_atom": 3.9, "centre_eV": -2.87, "lower_mark_eV": -4.0, "upper_mark_eV": -1.2}}, "states_at_the_fermi_level_per_eV_per_atom": 0.72, "mean_states_per_eV_per_atom_in_ranges_from_the_fermi_level": {"−1.5 to 0 eV": 1.05, "−0.3 to 0 eV": 0.82, "0 to 0.3 eV": 0.66, "0 to 1.5 eV": 0.91}, "shares_at_the_fermi_level_percent": {"Y 4d": 71, "Ti 3d": 12, "Bi 6p": 2, "the rest": 15}, "states_at_the_fermi_level_per_eV_per_atom_of_its_element": {"Y 4d": 0.76, "Ti 3d": 0.75, "Bi 6s": 0.007, "Bi 6p": 0.076}}, "ground_state": {"method": "r²SCAN+rVV10", "program": "our DFT code", "energy_above_hull_meV_per_atom": 42, "magnetic_order": "ferromagnetic"}, "notes_on_the_results": {"notes": ["Within 1.5 eV of the Fermi level the density of states, per eV and atom and averaged over about 0.1 eV, is highest (1.93) at −0.80 eV. It stays above half of that from −1.18 to −0.43 eV. Within 1.5 eV of the Fermi level it is lowest (0.28) at −1.40 eV."]}, "run_times": {"this_property": ["Our DFT code, r²SCAN+rVV10 single point with density of states (9 atoms, 200 k-points, 1,215-point k-mesh for the density of states, spin-polarised): 66 s on 16 vCPUs (AMD EPYC)."]}}